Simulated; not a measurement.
{"material": "amorphous SiO₂/largely crystalline HfO₂ with an oxide layer of 50% La and 50% Pr", "family": "dipole layers between amorphous silica and largely crystalline hafnia", "design": {"dopant": "Pr", "codopant": "La", "share": 50}, "added_cations_1e14_per_cm2": {"La": 3.63, "Pr": 3.63}, "method": "Learned potentials made this structure. NEP89 quenched the two films, and PET-MAD relaxed them, and then, with every mass set to 25 u, melted the middle of the stack at 5000 K, held it at 3200 K for 4.5 ps, cooled it to 1400 K in 9 ps and then to 100 K, and relaxed it. r²SCAN in our DFT code at 500 eV (PAW, Γ point, dipole correction) then relaxed it for up to 12 steps, towards 0.12 eV/Å. Atoms tagged 0 stayed where the potentials put them, and those tagged 2 moved as one body. The undoped stacks' and crystalline oxides' values were calculated beforehand in our DFT code, with the same PAW files. A threshold shift is the vacuum step of a blank, which is the same stack with a layer of HfO₂, less this stack's. The learned potential is poor for open 4f shells, so it melted La in place of Pr, and only the DFT relaxation tells the two apart. There Pr is trivalent, with its 4f electrons held in the core, so their levels are left out of the gap.", "check_against_measurements": "This method missed its check: for six elements, differences between mean shifts were 0.32 V off, where 0.25 was allowed and predicting no change gives 0.44. That supports a large change's direction, and not its size. The other quantities are unchecked. No measured shift was compared for Pr.", "limits": "There is no silicon channel, gate metal or fixed charge, and the layer was put at the interface by hand. The potentials have no explicit long-range electrostatics. PET-MAD's energies favour large dipoles more than r²SCAN's do, so it probably exaggerates differences between layers. The slab's free faces can set its gap. The melt's height is fixed by an assumed volume for each oxide, which the added thickness mostly repeats.", "note": "This is one small glass. Its step scatters from glass to glass by 0.6 to 1.2 V, depending on the layer, so only the mean of many is a prediction. A state's shares are as our DFT code divides it among the atoms, and another division would give other shares.", "caution": "Some of these results are doubtful; see the notes after them.", "zero_of_the_shifts": "The blank only adds HfO₂ to HfO₂, which should shift nothing, yet its vacuum step lies 0.26 ± 0.05 V from that of the stack with no layer, for an unknown cause. So the zero of these shifts is unsure by about that much, and those from the blank were mostly more negative than the measured ones.", "threshold_shift_of_all_cells_V": {"mean": -0.665, "standard_error": 0.074, "cells": 126, "mean_from_the_stack_with_no_layer": -0.4}, "r2SCAN": {"vacuum_step_hafnia_less_silica_eV": -0.561, "slab_gap_eV": 4.052, "highest_filled_state_shares": {"Si": 0.0, "O": 0.95, "Hf": 0.05, "La": 0.0, "Pr": 0.0}, "lowest_empty_state_shares": {"Si": 0.02, "O": 0.42, "Hf": 0.02, "La": 0.47, "Pr": 0.07}, "threshold_shift_V": -1.291, "largest_force_left_eV_per_angstrom": 0.232, "dopants": {"La": {"effective_coordination_number": 5.48, "oxygen_bond_angstrom": 2.442, "share_of_its_oxygens_on_Si": 0.63, "share_of_its_oxygens_on_Hf": 0.32}, "Pr": {"effective_coordination_number": 5.14, "oxygen_bond_angstrom": 2.422, "share_of_its_oxygens_on_Si": 0.62, "share_of_its_oxygens_on_Hf": 0.38}}, "Si_O_Si_bridges": 41, "oxygens_on_one_Si": 14, "O_O_bonds": 0}, "structure_from_the_learned_potentials": {"cell_angstrom": [10.5, 10.5, 29.0], "elements": "Si Si Si O O O O O Si O O O O O O O O O Si O Si O O O Si O O O O O Si O Si O O Si Si O Si Si Si O O O Si O O O Si O O Si O Si Si O O O O O O O O Si O O O Si Si O Si Si Hf O O Hf Hf O Hf O O O O O O Hf O Hf O Hf Hf O O Hf Hf O O O O Hf O O Hf O O O O Hf Hf Hf O Hf O O O O O Hf O O O O O Hf O Hf Hf O Hf O O O Hf O Hf O O O O O Hf O O O O La Pr O O O Pr Pr O O La O O O O La O La Pr O", "tags": "10100011001001011011010010101011010110001111011001101101000110010101100012212221222112122222121212221112112111221111212111212122111122222121112111111111111111111111", "positions_angstrom": [[5.684, 0.89, 11.706], [5.356, 6.507, 5.67], [5.676, 1.286, 8.867], [4.18, 5.397, 5.509], [1.628, 4.806, 5.437], [1.114, 8.47, 7.604], [4.48, 4.894, 9.844], [9.474, 3.414, 14.43], [8.049, 5.33, 5.882], [6.78, 2.412, 8.335], [5.482, 9.839, 11.295], [6.089, 2.103, 5.818], [2.906, 4.525, 7.733], [4.468, 3.645, 14.361], [0.042, 10.028, 5.805], [0.0, 9.14, 14.876], [7.223, 1.292, 11.944], [6.75, 5.894, 5.077], [3.197, 5.518, 8.957], [9.53, 7.025, 16.426], [1.043, 8.726, 6.012], [5.652, 7.976, 9.514], [2.514, 9.02, 5.453], [9.442, 9.755, 8.138], [0.335, 1.042, 9.386], [4.476, 9.098, 7.356], [5.268, 1.792, 10.359], [7.927, 3.803, 6.39], [2.107, 0.853, 12.441], [8.487, 1.21, 6.587], [6.476, 9.228, 10.154], [6.374, 4.032, 12.378], [0.017, 8.71, 8.762], [3.037, 3.298, 11.661], [3.513, 2.834, 5.796], [5.348, 4.728, 13.405], [1.81, 2.25, 11.637], [0.571, 7.324, 5.351], [4.574, 1.642, 6.169], [4.758, 7.742, 8.19], [0.391, 3.85, 13.703], [4.155, 5.484, 12.49], [6.466, 10.387, 8.968], [6.028, 5.793, 14.411], [0.358, 5.767, 5.79], [9.47, 1.475, 10.167], [1.55, 1.86, 10.083], [5.62, 6.753, 7.253], [9.351, 6.058, 8.316], [4.668, 1.041, 12.952], [8.835, 4.951, 9.38], [4.083, 9.208, 5.775], [2.257, 5.48, 10.321], [8.825, 2.122, 15.25], [9.804, 0.37, 7.009], [9.814, 7.361, 9.212], [4.896, 7.964, 5.051], [0.142, 5.61, 7.411], [4.504, 1.344, 7.774], [0.455, 2.938, 12.293], [2.98, 3.939, 20.011], [0.369, 1.413, 7.714], [4.37, 0.25, 5.352], [3.5, 4.78, 11.194], [9.456, 5.36, 5.055], [0.592, 9.882, 9.838], [3.315, 7.041, 8.356], [3.303, 0.108, 13.33], [3.053, 3.908, 15.265], [8.207, 6.273, 7.202], [3.06, 4.377, 6.11], [7.349, 2.369, 6.799], [6.379, 7.692, 18.556], [9.949, 5.309, 23.893], [6.452, 8.116, 23.948], [8.208, 10.242, 19.827], [1.202, 9.267, 23.517], [9.951, 0.059, 23.894], [8.199, 4.016, 23.522], [3.145, 0.561, 14.882], [1.201, 7.797, 22.127], [1.199, 5.272, 21.935], [2.949, 5.309, 23.889], [6.091, 9.833, 15.174], [9.895, 1.812, 16.461], [2.951, 1.433, 22.419], [8.193, 3.698, 18.169], [8.202, 9.266, 23.522], [6.447, 2.866, 23.949], [6.45, 1.43, 22.424], [1.2, 4.017, 23.517], [8.198, 2.545, 22.135], [8.102, 6.323, 18.405], [2.951, 6.683, 22.419], [8.237, 4.988, 19.885], [4.709, 0.022, 21.936], [8.229, 8.904, 18.168], [2.951, 8.119, 23.944], [4.706, 5.273, 21.937], [4.701, 4.016, 23.519], [4.863, 1.173, 18.142], [6.456, 9.18, 20.007], [1.149, 10.254, 19.788], [8.201, 7.796, 22.133], [9.964, 6.408, 20.235], [9.925, 9.105, 20.054], [8.2, 5.27, 21.939], [2.974, 7.724, 18.378], [9.92, 7.602, 18.534], [3.019, 2.569, 18.526], [4.703, 7.797, 22.131], [9.948, 1.43, 22.422], [6.665, 7.419, 16.482], [9.955, 3.884, 20.016], [1.207, 6.459, 18.25], [6.387, 6.445, 20.27], [8.2, 0.02, 21.939], [6.522, 2.478, 18.761], [6.45, 5.307, 23.896], [3.045, 1.201, 20.19], [1.306, 1.129, 18.272], [2.792, 8.192, 16.371], [1.199, 0.022, 21.935], [9.983, 2.423, 18.525], [9.954, 8.118, 23.945], [4.693, 10.315, 19.726], [4.704, 9.267, 23.52], [1.198, 2.546, 22.128], [1.229, 5.059, 19.774], [2.891, 9.168, 19.837], [6.397, 1.183, 20.307], [9.994, 1.173, 20.202], [6.452, 6.68, 22.423], [4.701, 2.547, 22.129], [9.95, 6.682, 22.42], [6.451, 0.057, 23.898], [2.952, 0.059, 23.887], [6.526, 3.894, 20.192], [2.948, 2.869, 23.943], [0.921, 9.02, 18.056], [4.715, 5.103, 19.82], [2.945, 6.439, 20.23], [9.951, 2.868, 23.946], [1.198, 3.626, 18.252], [8.746, 0.798, 14.318], [4.717, 7.89, 15.075], [1.023, 6.968, 15.23], [2.92, 5.474, 15.519], [7.36, 2.648, 15.761], [1.719, 3.314, 14.487], [7.774, 5.386, 16.192], [1.274, 0.047, 16.115], [3.247, 2.807, 16.456], [7.911, 9.052, 10.831], [5.264, 1.438, 15.538], [4.657, 6.441, 18.274], [0.347, 5.428, 13.594], [3.433, 9.034, 13.306], [4.879, 3.674, 18.329], [8.241, 9.229, 15.832], [4.751, 8.939, 18.164], [9.148, 0.026, 12.049], [7.773, 3.439, 10.634], [8.134, 1.147, 18.387]]}, "structure_after_r2SCAN": {"cell_angstrom": [10.5, 10.5, 29.0], "elements": "Si Si Si O O O O O Si O O O O O O O O O Si O Si O O O Si O O O O O Si O Si O O Si Si O Si Si Si O O O Si O O O Si O O Si O Si Si O O O O O O O O Si O O O Si Si O Si Si Hf O O Hf Hf O Hf O O O O O O Hf O Hf O Hf Hf O O Hf Hf O O O O Hf O O Hf O O O O Hf Hf Hf O Hf O O O O O Hf O O O O O Hf O Hf Hf O Hf O O O Hf O Hf O O O O O Hf O O O O La Pr O O O Pr Pr O O La O O O O La O La Pr O", "tags": "10100011001001011011010010101011010110001111011001101101000110010101100012212221222112122222121212221112112111221111212111212122111122222121112111111111111111111111", "positions_angstrom": [[5.664, 0.862, 11.706], [5.356, 6.507, 5.67], [5.685, 1.274, 8.865], [4.18, 5.397, 5.509], [1.628, 4.806, 5.437], [1.114, 8.47, 7.604], [4.489, 4.905, 9.757], [9.316, 3.996, 13.964], [8.049, 5.33, 5.882], [6.78, 2.412, 8.335], [5.505, 9.797, 11.316], [6.089, 2.103, 5.818], [2.906, 4.525, 7.733], [4.447, 3.892, 14.082], [0.042, 10.028, 5.805], [-0.174, 9.588, 13.964], [7.181, 1.262, 12.045], [6.75, 5.894, 5.077], [3.19, 5.532, 8.927], [9.666, 7.591, 15.928], [1.043, 8.726, 6.012], [5.652, 7.976, 9.508], [2.514, 9.02, 5.453], [9.442, 9.755, 8.138], [0.37, 1.072, 9.371], [4.476, 9.098, 7.356], [5.291, 1.768, 10.349], [7.927, 3.803, 6.39], [1.815, 1.138, 12.452], [8.487, 1.21, 6.587], [6.504, 9.209, 10.158], [6.434, 4.136, 12.223], [0.017, 8.71, 8.762], [3.058, 3.401, 11.619], [3.513, 2.834, 5.796], [5.442, 4.916, 13.201], [1.721, 2.498, 11.522], [0.571, 7.324, 5.351], [4.574, 1.642, 6.169], [4.758, 7.742, 8.19], [0.326, 4.36, 13.339], [4.265, 5.69, 12.291], [6.475, 10.378, 8.973], [6.135, 5.997, 14.173], [0.358, 5.767, 5.79], [9.521, 1.505, 10.165], [1.583, 1.945, 10.001], [5.62, 6.753, 7.253], [9.351, 6.058, 8.316], [4.452, 1.084, 12.768], [8.858, 4.939, 9.356], [4.083, 9.208, 5.775], [2.266, 5.532, 10.289], [8.782, 2.781, 14.986], [9.804, 0.37, 7.009], [9.82, 7.361, 9.203], [4.896, 7.964, 5.051], [0.142, 5.61, 7.411], [4.504, 1.344, 7.774], [0.401, 3.387, 11.973], [3.038, 4.553, 19.627], [0.369, 1.413, 7.714], [4.37, 0.25, 5.352], [3.544, 4.86, 11.12], [9.456, 5.36, 5.055], [0.614, 9.906, 9.817], [3.315, 7.041, 8.356], [3.045, 0.295, 13.225], [3.003, 4.316, 14.88], [8.207, 6.273, 7.202], [3.06, 4.377, 6.11], [7.349, 2.369, 6.799], [6.483, 8.264, 18.162], [10.026, 5.925, 23.452], [6.53, 8.732, 23.507], [8.267, 10.85, 19.39], [1.28, 9.883, 23.076], [10.028, 0.675, 23.453], [8.277, 4.632, 23.081], [2.972, 0.783, 14.77], [1.278, 8.413, 21.686], [1.276, 5.889, 21.494], [3.027, 5.925, 23.448], [6.072, 10.183, 14.751], [9.947, 2.84, 16.131], [3.028, 2.05, 21.978], [8.259, 4.352, 17.759], [8.28, 9.882, 23.081], [6.525, 3.482, 23.508], [6.527, 2.046, 21.983], [1.277, 4.633, 23.076], [8.276, 3.162, 21.694], [8.222, 6.953, 17.964], [3.029, 7.299, 21.978], [8.301, 5.631, 19.465], [4.786, 0.638, 21.495], [8.213, 9.51, 17.711], [3.029, 8.735, 23.503], [4.783, 5.89, 21.496], [4.778, 4.633, 23.078], [4.986, 1.697, 17.702], [6.529, 9.771, 19.606], [1.156, 10.873, 19.276], [8.279, 8.412, 21.692], [10.02, 7.037, 19.804], [9.993, 9.698, 19.582], [8.277, 5.886, 21.498], [3.154, 8.21, 17.971], [9.989, 8.223, 18.029], [3.021, 3.171, 18.15], [4.78, 8.414, 21.69], [10.026, 2.047, 21.98], [6.718, 7.852, 16.062], [10.01, 4.52, 19.662], [1.281, 7.181, 17.916], [6.491, 7.032, 19.839], [8.277, 0.637, 21.498], [6.599, 3.073, 18.286], [6.527, 5.923, 23.455], [3.113, 1.789, 19.74], [1.305, 1.801, 17.818], [2.918, 8.436, 16.008], [1.276, 0.638, 21.494], [10.047, 3.11, 18.191], [10.031, 8.735, 23.504], [4.76, 10.896, 19.289], [4.782, 9.883, 23.078], [1.276, 3.162, 21.686], [1.291, 5.725, 19.382], [2.866, 9.791, 19.249], [6.474, 1.784, 19.846], [10.061, 1.776, 19.802], [6.529, 7.297, 21.982], [4.778, 3.164, 21.688], [10.027, 7.298, 21.979], [6.528, 0.673, 23.456], [3.029, 0.676, 23.446], [6.596, 4.483, 19.732], [3.026, 3.485, 23.502], [0.638, 9.833, 17.327], [4.798, 5.631, 19.407], [3.063, 7.039, 19.807], [10.028, 3.485, 23.505], [1.261, 4.312, 17.89], [9.028, 1.316, 14.341], [4.756, 8.068, 14.729], [1.148, 7.66, 14.6], [2.951, 5.899, 14.986], [7.281, 3.136, 15.482], [1.602, 3.736, 14.172], [7.963, 5.887, 15.804], [0.827, 0.911, 15.588], [3.152, 3.252, 16.098], [7.94, 9.01, 10.81], [5.151, 1.731, 15.253], [4.788, 6.952, 17.844], [0.383, 5.931, 13.23], [3.0, 9.209, 13.16], [4.896, 4.201, 17.917], [8.183, 9.618, 15.385], [4.858, 9.478, 17.766], [9.278, -0.044, 12.052], [7.869, 3.372, 10.618], [8.258, 1.771, 17.967]]}, "notes_on_the_results": {"known_limit": "Where our DFT code holds a lanthanide's 4f shell in the core, it uses pslibrary's PAW files with an added f projector. That projector was set by agreement with VASP, so a repeat in VASP isn't wholly independent. "}, "run_times": ["melt and quench of 2 cells with the learned potential PET-MAD, 64 runs (164 atoms): 2,612 to 6,873 s each on 4 vCPUs (AMD EPYC, Intel Xeon).", "r²SCAN relaxation in our DFT code, 126 runs (164 atoms): 172 to 1,145 s each on 16 vCPUs (AMD EPYC, Intel Xeon).", "HSE06 single point in our DFT code, 4 runs (164 atoms): 485 to 807 s each on 16 vCPUs (AMD EPYC, Intel Xeon)."]}